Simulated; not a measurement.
{"material": "Bi on ZnS(110)", "family": "semiconductors under one contact", "design": {"semiconductor": "ZnS", "face": "(110)", "contact": "Bi"}, "name": "Bi on ZnS(110)", "semiconductor": "ZnS", "semiconductor_face": "(110)", "contact": "Bi", "contact_structure": "arsenic type", "contact_space_group": "R-3m", "spin": "none, so any magnetic order is left out", "terminating_element": null, "segregated_element": null, "method": "Periodic cells of alternating semiconductor and contact, each with two interfaces and its own orientation of the contact, which takes the strain. The learned potential PET-MAD chose each cell's endings and arrangement. Our DFT code then relaxed all but the semiconductor's middle in r²SCAN (PAW, 480 eV). A barrier joins r²SCAN's Fermi level to the bulk's HSE06 band edges through the electrostatic potential in that middle, with spin–orbit coupling in the valence edge. It and the interface energy are means of the cell's two interfaces. The interface energy is against the bulk semiconductor and the strained contact, whose strain energy is the learned potential's, at the chemical potentials given, which are in the middle of any range that is left free, and against the pure element for any added atoms. That with no reservoir has each cell at the potentials that favour it least, of those that the two crystals allow. A relaxation has settled once its forces are under 0.12 eV/Å and the next step promises under 0.03 eV, or once they are under 0.35 eV/Å and two steps have gained under 0.03 eV.", "check_against_measurements": {"summary": "The calculated electron barriers were compared with 84 published values, for cleanly laid metals and a few silicides on 16 semiconductors, and their difference between two semiconductors under one contact was 0.42 eV off (root mean square), or 0.38 eV without two partly finished cases. Diamond, SiC, GaN and ZnO were then set aside, as their barriers had been 0.6 to 1.2 eV off in separate checks of changing the contact, and on the other eleven it was 0.30 eV off, against 0.58 eV for predicting none, with barriers that were 0.16 eV too low on average, and nearly 0.4 eV on ZnS, ZnTe and CdTe. The difference between two contacts on one III–V crystal was worse than predicting none, and so was that between two nitrides or other such compounds on Si or Ge. On Ge, counting a later comparison, six of the seven contacts that were calculated under 0.35 eV measure 0.49 to 0.60. The ordered alloys, InAs, GaSb, AlSb, AlP, BP, BAs, BeTe, CdSe, the polar faces of CdS, compound contacts on any of these but Si and Ge, hole barriers, interface energies and the effect of changing the face are unchecked.", "properties": {"electron barrier": {"bar": "missed, with an error in a change of 0.42 eV, against a bar of 0.40 and 1.50 for predicting no change, once two partly finished cases are counted", "least_change_taken_as_resolved": "0.45 eV"}}, "failed": {"a barrier's change between two contacts on one III–V crystal": "an error in a change of 0.22 eV, against a bar of 0.40 and 0.17 for predicting no change", "a barrier's change between two nitrides or other such compounds on Si or Ge": "an error in a change of 0.36 eV, against a bar of 0.40 and 0.26 for predicting no change"}}, "notes": ["every interface is clean and at 0 K; the search lets the outer 3 to 4 Å of each crystal mix, which for a reactive metal can take up most or all of the contact, as that may be only 11 Å thick", "the search is short and can miss the lowest arrangement, and the barriers have no image lowering or band bending", "the k-mesh is shifted to leave out the zone's centre, so states at a band's very edge aren't sampled; a negative barrier means that the Fermi level lies in the band, and its size is rough", "VASP supplied the band edges' small steps from the k-mesh to the true extrema, and the spin–orbit shift"], "caution": "Some of these results are doubtful; see the notes after them.", "electron_barrier_eV": 1.31, "hole_barrier_eV": 2.05, "hse06_band_gap_eV": 3.36, "interface_energy_J_per_m2": 0.86, "interface_energy_with_no_reservoir_J_per_m2": 0.86, "values_are": "means over the cells", "cells_without_a_result": 0, "barrier_standard_error_eV": 0.39, "barrier_standard_error_is": "from these cells' scatter", "chemical_potentials_against_the_elements_eV": {"Zn": -0.98, "S": -0.98, "Bi": 0.0}, "cells": [{"contact_face": "(0001)", "contact_strains_percent": [-2.9, -4.9], "area_angstrom2": 82.1, "formula": "Bi37S52Zn52", "electron_barrier_eV": 1.69, "hole_barrier_eV": 1.67, "interface_energy_J_per_m2": 0.82, "rough_electron_barriers_at_the_semiconductors_upper_and_lower_faces_from_the_field_in_its_middle_eV": [1.44, 1.94], "k_mesh": [4, 4, 1], "largest_force_eV_per_angstrom": 0.086, "relaxation_settled": true, "thickest_mixed_layer_angstrom": 0.0, "contact_atoms": 37, "contact_atoms_over_3.6_angstrom_from_the_semiconductors": 30, "structure_from_the_learned_potential": {"lattice_angstrom": [[-7.62, 0.0, 0.0], [-3.81, -10.776, 0.0], [-2.372, 0.36, 44.865]], "species": ["Bi", "Bi", "Bi", "Bi", "Bi", "Bi", "Bi", "Bi", "S", "S", "S", "Zn", "Zn", "S", "Zn", "Zn", "Zn", "S", "Zn", "S", "S", "S", "Zn", "Zn", "Zn", "Zn", "Zn", "Zn", "S", "S", "S", "S", "S", "S", "S", "S", "Zn", "Zn", "Zn", "Zn", "S", "S", "S", "S", "Zn", "Zn", "Zn", "Zn", "S", "S", "S", "S", "Zn", "Zn", "Zn", "Zn", "S", "S", "S", "S", "Zn", "Zn", "Zn", "Zn", "S", "S", "S", "S", "Zn", "Zn", "Zn", "Zn", "S", "S", "S", "S", "Zn", "Zn", "Zn", "Zn", "S", "S", "S", "S", "Zn", "Zn", "Zn", "Zn", "S", "S", "S", "S", "Zn", "Zn", "Zn", "Zn", "Zn", "Zn", "S", "Zn", "S", "S", "Zn", "S", "Zn", "Zn", "S", "Zn", "Zn", "S", "S", "S", "Bi", "Bi", "Bi", "Bi", "Bi", "Bi", "Bi", "Bi", "Bi", "Bi", "Bi", "Bi", "Bi", "Bi", "Bi", "Bi", "Bi", "Bi", "Bi", "Bi", "Bi", "Bi", "Bi", "Bi", "Bi", "Bi", "Bi", "Bi", "Bi"], "cartesian_positions_angstrom": [[-4.109, -1.816, -17.271], [-7.92, -8.366, -16.935], [-4.152, -10.448, -16.994], [-4.102, -6.144, -16.754], [-7.944, -3.949, -16.724], [-3.784, -1.284, -14.168], [-5.341, -3.842, -13.899], [-2.352, -3.91, -13.824], [-7.627, -1.28, -11.589], [-3.808, -6.676, -11.561], [-7.623, -6.664, -11.558], [-5.769, -2.588, -11.358], [-1.866, -2.585, -11.35], [-3.816, -1.308, -11.334], [-5.721, -7.717, -10.98], [-9.524, -7.722, -10.976], [-7.62, -0.082, -9.64], [-5.719, -4.055, -9.545], [-3.809, -5.39, -9.609], [-1.899, -4.055, -9.539], [-5.685, -9.43, -9.492], [-9.554, -9.432, -9.487], [-7.619, -5.401, -9.589], [-3.808, 0.069, -9.496], [-5.717, -2.706, -7.635], [-1.902, -2.704, -7.632], [-5.702, -8.073, -7.578], [-9.537, -8.072, -7.576], [-3.81, -6.708, -7.639], [-7.619, -1.349, -7.653], [-7.619, -6.734, -7.637], [-3.809, -1.346, -7.625], [-9.527, -9.44, -5.7], [-5.712, -9.44, -5.701], [-5.717, -4.036, -5.717], [-1.903, -4.037, -5.716], [-7.619, -5.388, -5.725], [-3.81, -5.379, -5.72], [-3.81, -0.01, -5.719], [0.0, -0.018, -5.735], [-7.62, -6.735, -3.81], [-3.81, -6.735, -3.81], [-3.81, -1.347, -3.81], [-7.62, -1.347, -3.81], [-5.715, -2.694, -3.81], [-1.905, -2.694, -3.81], [-5.715, -8.082, -3.81], [-9.525, -8.082, -3.81], [-5.715, -4.041, -1.905], [-1.905, -4.041, -1.905], [-5.715, -9.429, -1.905], [-9.525, -9.429, -1.905], [-3.81, 0.0, -1.905], [0.0, 0.0, -1.905], [-3.81, -5.388, -1.905], [-7.62, -5.388, -1.905], [-3.81, -1.347, 0.0], [-7.62, -1.347, 0.0], [-3.81, -6.735, 0.0], [-7.62, -6.735, 0.0], [-5.715, -8.082, 0.0], [-9.525, -8.082, 0.0], [-1.905, -2.694, 0.0], [-5.715, -2.694, 0.0], [-5.715, -9.429, 1.905], [-9.525, -9.429, 1.905], [-1.905, -4.041, 1.905], [-5.715, -4.041, 1.905], [-3.81, -5.388, 1.905], [-7.62, -5.388, 1.905], [0.0, 0.0, 1.905], [-3.81, 0.0, 1.905], [-3.81, -6.735, 3.81], [-7.62, -6.735, 3.81], [-7.62, -1.347, 3.81], [-3.81, -1.347, 3.81], [-1.905, -2.694, 3.81], [-5.715, -2.694, 3.81], [-9.525, -8.082, 3.81], [-5.715, -8.082, 3.81], [-1.902, -4.038, 5.725], [-5.717, -4.04, 5.72], [-9.525, -9.444, 5.702], [-5.714, -9.443, 5.703], [-0.0, -0.019, 5.726], [-3.809, -0.018, 5.719], [-7.62, -5.39, 5.719], [-3.809, -5.382, 5.709], [-3.808, -1.358, 7.632], [-7.619, -1.344, 7.653], [-3.808, -6.72, 7.633], [-7.62, -6.73, 7.648], [-9.527, -8.08, 7.571], [-5.712, -8.078, 7.572], [-5.722, -2.704, 7.627], [-1.895, -2.706, 7.637], [-3.808, -5.338, 9.535], [-3.808, -0.0, 9.536], [-9.534, -9.452, 9.48], [-7.621, -5.394, 9.59], [-5.702, -9.451, 9.481], [-5.729, -4.043, 9.546], [-7.619, -0.074, 9.632], [-1.89, -4.037, 9.568], [-9.465, -7.752, 10.953], [-5.766, -7.749, 10.953], [-3.813, -1.323, 11.414], [-5.767, -2.582, 11.366], [-1.854, -2.574, 11.393], [-3.806, -6.718, 11.455], [-7.62, -1.244, 11.594], [-7.616, -6.649, 11.589], [-5.838, -3.666, 13.964], [-1.896, -3.608, 14.051], [-3.913, -1.333, 14.329], [-3.846, -5.906, 14.311], [-7.597, -3.562, 17.032], [-3.798, -10.056, 17.188], [-7.62, -7.908, 17.176], [-3.823, -5.727, 17.484], [-3.814, -1.44, 17.502], [-5.229, -3.579, 19.065], [-1.144, -1.458, 18.939], [-8.965, -9.939, 18.965], [-5.162, -8.01, 18.949], [-8.757, -5.694, 18.9], [-10.213, -7.913, 21.733], [-6.393, -5.748, 21.714], [-2.595, -3.601, 21.697], [-6.43, -1.426, 21.76], [-6.417, -10.05, 21.75], [-3.874, -5.735, 23.412], [-7.694, -3.611, 23.414], [-3.873, -1.457, 23.418], [-3.905, -10.031, 23.457], [-7.706, -7.879, 23.437], [-8.966, -9.991, 26.063], [-5.201, -7.894, 26.265], [-8.987, -5.747, 26.405], [-5.131, -3.795, 26.278], [-1.536, -1.523, 26.186]]}, "structure_relaxed_in_r2scan": {"lattice_angstrom": [[-7.62, 0.0, 0.0], [-3.81, -10.776, 0.0], [-2.309, 0.336, 44.829]], "species": ["Bi", "Bi", "Bi", "Bi", "Bi", "Bi", "Bi", "Bi", "S", "S", "S", "Zn", "Zn", "S", "Zn", "Zn", "Zn", "S", "Zn", "S", "S", "S", "Zn", "Zn", "Zn", "Zn", "Zn", "Zn", "S", "S", "S", "S", "S", "S", "S", "S", "Zn", "Zn", "Zn", "Zn", "S", "S", "S", "S", "Zn", "Zn", "Zn", "Zn", "S", "S", "S", "S", "Zn", "Zn", "Zn", "Zn", "S", "S", "S", "S", "Zn", "Zn", "Zn", "Zn", "S", "S", "S", "S", "Zn", "Zn", "Zn", "Zn", "S", "S", "S", "S", "Zn", "Zn", "Zn", "Zn", "S", "S", "S", "S", "Zn", "Zn", "Zn", "Zn", "S", "S", "S", "S", "Zn", "Zn", "Zn", "Zn", "Zn", "Zn", "S", "Zn", "S", "S", "Zn", "S", "Zn", "Zn", "S", "Zn", "Zn", "S", "S", "S", "Bi", "Bi", "Bi", "Bi", "Bi", "Bi", "Bi", "Bi", "Bi", "Bi", "Bi", "Bi", "Bi", "Bi", "Bi", "Bi", "Bi", "Bi", "Bi", "Bi", "Bi", "Bi", "Bi", "Bi", "Bi", "Bi", "Bi", "Bi", "Bi"], "cartesian_positions_angstrom": [[-4.118, -1.811, -17.264], [-7.931, -8.356, -16.922], [-4.147, -10.436, -16.99], [-4.132, -6.11, -16.743], [-7.939, -3.937, -16.683], [-3.757, -1.258, -14.143], [-5.34, -3.819, -13.952], [-2.31, -3.887, -13.845], [-7.62, -1.277, -11.585], [-3.809, -6.695, -11.554], [-7.622, -6.68, -11.568], [-5.772, -2.616, -11.383], [-1.851, -2.598, -11.352], [-3.815, -1.325, -11.339], [-5.719, -7.732, -10.972], [-9.521, -7.734, -10.969], [-7.618, -0.091, -9.638], [-5.722, -4.059, -9.542], [-3.81, -5.385, -9.617], [-1.897, -4.061, -9.53], [-5.688, -9.44, -9.483], [-9.552, -9.439, -9.478], [-7.619, -5.402, -9.599], [-3.811, 0.06, -9.5], [-5.72, -2.707, -7.641], [-1.9, -2.706, -7.633], [-5.702, -8.073, -7.576], [-9.538, -8.071, -7.573], [-3.811, -6.713, -7.637], [-7.62, -1.351, -7.644], [-7.62, -6.738, -7.636], [-3.81, -1.352, -7.626], [-9.527, -9.441, -5.699], [-5.713, -9.441, -5.7], [-5.717, -4.039, -5.715], [-1.904, -4.041, -5.712], [-7.619, -5.389, -5.73], [-3.811, -5.382, -5.724], [-3.81, -0.011, -5.725], [-0.0, -0.018, -5.736], [-7.62, -6.735, -3.81], [-3.81, -6.735, -3.81], [-3.81, -1.347, -3.81], [-7.62, -1.347, -3.81], [-5.715, -2.694, -3.81], [-1.905, -2.694, -3.81], [-5.715, -8.082, -3.81], [-9.525, -8.082, -3.81], [-5.715, -4.041, -1.905], [-1.905, -4.041, -1.905], [-5.715, -9.429, -1.905], [-9.525, -9.429, -1.905], [-3.81, 0.0, -1.905], [0.0, 0.0, -1.905], [-3.81, -5.388, -1.905], [-7.62, -5.388, -1.905], [-3.81, -1.347, 0.0], [-7.62, -1.347, 0.0], [-3.81, -6.735, 0.0], [-7.62, -6.735, 0.0], [-5.715, -8.082, 0.0], [-9.525, -8.082, 0.0], [-1.905, -2.694, 0.0], [-5.715, -2.694, 0.0], [-5.715, -9.429, 1.905], [-9.525, -9.429, 1.905], [-1.905, -4.041, 1.905], [-5.715, -4.041, 1.905], [-3.81, -5.388, 1.905], [-7.62, -5.388, 1.905], [0.0, 0.0, 1.905], [-3.81, 0.0, 1.905], [-3.81, -6.735, 3.81], [-7.62, -6.735, 3.81], [-7.62, -1.347, 3.81], [-3.81, -1.347, 3.81], [-1.905, -2.694, 3.81], [-5.715, -2.694, 3.81], [-9.525, -8.082, 3.81], [-5.715, -8.082, 3.81], [-1.903, -4.038, 5.726], [-5.717, -4.041, 5.721], [-9.525, -9.443, 5.702], [-5.714, -9.441, 5.703], [-0.0, -0.018, 5.726], [-3.809, -0.018, 5.721], [-7.62, -5.388, 5.72], [-3.809, -5.38, 5.71], [-3.809, -1.36, 7.63], [-7.62, -1.344, 7.645], [-3.809, -6.716, 7.636], [-7.621, -6.729, 7.645], [-9.528, -8.073, 7.565], [-5.711, -8.071, 7.566], [-5.725, -2.702, 7.634], [-1.894, -2.704, 7.645], [-3.806, -5.312, 9.534], [-3.81, 0.004, 9.531], [-9.537, -9.454, 9.468], [-7.622, -5.388, 9.594], [-5.703, -9.452, 9.469], [-5.734, -4.041, 9.549], [-7.622, -0.087, 9.632], [-1.884, -4.034, 9.57], [-9.451, -7.768, 10.947], [-5.778, -7.765, 10.948], [-3.814, -1.36, 11.374], [-5.79, -2.614, 11.417], [-1.84, -2.615, 11.458], [-3.804, -6.74, 11.435], [-7.623, -1.231, 11.584], [-7.616, -6.66, 11.595], [-5.892, -3.674, 14.015], [-1.858, -3.587, 14.107], [-3.937, -1.353, 14.214], [-3.84, -5.868, 14.178], [-7.625, -3.539, 17.163], [-3.844, -10.039, 17.204], [-7.658, -7.883, 17.19], [-3.847, -5.684, 17.427], [-3.832, -1.431, 17.458], [-5.198, -3.565, 19.078], [-1.228, -1.397, 18.978], [-8.978, -9.951, 18.945], [-5.164, -7.94, 18.925], [-8.845, -5.712, 18.927], [-10.216, -7.919, 21.749], [-6.396, -5.749, 21.727], [-2.585, -3.599, 21.726], [-6.429, -1.422, 21.784], [-6.413, -10.067, 21.762], [-3.868, -5.741, 23.41], [-7.681, -3.606, 23.433], [-3.88, -1.454, 23.429], [-3.919, -10.038, 23.478], [-7.699, -7.877, 23.435], [-8.91, -9.998, 26.052], [-5.16, -7.9, 26.251], [-8.954, -5.767, 26.373], [-5.063, -3.801, 26.269], [-1.48, -1.544, 26.162]]}}, {"contact_face": "(01-12)", "contact_strains_percent": [-1.0, -6.5], "area_angstrom2": 102.6, "formula": "Bi50S75Zn75", "electron_barrier_eV": 0.92, "hole_barrier_eV": 2.44, "interface_energy_J_per_m2": 0.9, "rough_electron_barriers_at_the_semiconductors_upper_and_lower_faces_from_the_field_in_its_middle_eV": [0.78, 1.06], "k_mesh": [4, 2, 1], "largest_force_eV_per_angstrom": 0.292, "relaxation_settled": false, "thickest_mixed_layer_angstrom": 0.0, "contact_atoms": 50, "contact_atoms_over_3.6_angstrom_from_the_semiconductors": 44, "structure_from_the_learned_potential": {"lattice_angstrom": [[3.81, 5.388, 0.0], [-11.43, 10.776, 0.0], [4.177, 1.024, 46.993]], "species": ["Bi", "Bi", "Bi", "Bi", "Bi", "Bi", "Bi", "Bi", "Bi", "Bi", "S", "S", "S", "S", "S", "Zn", "Zn", "Zn", "Zn", "Zn", "Zn", "Zn", "Zn", "Zn", "Zn", "S", "S", "S", "S", "S", "S", "S", "S", "S", "S", "Zn", "Zn", "Zn", "Zn", "Zn", "Zn", "Zn", "Zn", "Zn", "Zn", "S", "S", "S", "S", "S", "S", "S", "S", "S", "S", "Zn", "Zn", "Zn", "Zn", "Zn", "S", "S", "S", "S", "S", "Zn", "Zn", "Zn", "Zn", "Zn", "S", "S", "S", "S", "S", "Zn", "Zn", "Zn", "Zn", "Zn", "S", "S", "S", "S", "S", "Zn", "Zn", "Zn", "Zn", "Zn", "S", "S", "S", "S", "S", "Zn", "Zn", "Zn", "Zn", "Zn", "S", "S", "S", "S", "S", "Zn", "Zn", "Zn", "Zn", "Zn", "S", "S", "S", "S", "S", "Zn", "Zn", "Zn", "Zn", "Zn", "S", "S", "S", "S", "S", "Zn", "Zn", "Zn", "Zn", "Zn", "Zn", "Zn", "Zn", "Zn", "Zn", "S", "S", "S", "S", "S", "S", "S", "S", "S", "S", "Zn", "Zn", "Zn", "Zn", "Zn", "Zn", "Zn", "Zn", "Zn", "Zn", "S", "S", "S", "S", "S", "Bi", "Bi", "Bi", "Bi", "Bi", "Bi", "Bi", "Bi", "Bi", "Bi", "Bi", "Bi", "Bi", "Bi", "Bi", "Bi", "Bi", "Bi", "Bi", "Bi", "Bi", "Bi", "Bi", "Bi", "Bi", "Bi", "Bi", "Bi", "Bi", "Bi", "Bi", "Bi", "Bi", "Bi", "Bi", "Bi", "Bi", "Bi", "Bi", "Bi"], "cartesian_positions_angstrom": [[-7.846, 11.29, -17.205], [2.757, 4.801, -17.153], [-2.593, 8.045, -17.245], [-1.788, 3.712, -17.274], [-7.11, 6.952, -17.147], [0.336, 6.664, -16.813], [-4.18, 5.556, -16.722], [1.129, 2.33, -16.686], [-5.685, 14.236, -16.726], [-4.938, 9.908, -16.537], [1.922, 6.825, -13.467], [-5.718, 12.215, -13.456], [-1.898, 6.825, -13.474], [-9.514, 12.193, -13.435], [-5.722, 6.836, -13.464], [-0.0, 0.35, -12.914], [0.007, 5.761, -12.925], [-3.812, 11.119, -12.954], [-7.604, 11.119, -12.913], [-3.813, 5.742, -12.966], [-1.899, 8.078, -11.513], [-1.899, 2.698, -11.508], [-5.711, 13.46, -11.493], [-9.521, 13.468, -11.484], [-5.709, 8.072, -11.498], [0.008, 4.049, -11.43], [-7.616, 14.815, -11.413], [-3.806, 9.431, -11.431], [-3.805, 4.05, -11.443], [-7.616, 9.424, -11.411], [-1.901, 6.754, -9.565], [1.908, 6.758, -9.562], [-5.711, 12.136, -9.552], [-9.523, 12.139, -9.549], [-5.71, 6.748, -9.555], [0.004, 5.4, -9.497], [-7.62, 16.174, -9.487], [-3.804, 5.394, -9.506], [-3.805, 10.78, -9.499], [-7.616, 10.783, -9.485], [-1.902, 8.082, -7.63], [-1.903, 2.698, -7.627], [-5.713, 13.47, -7.622], [-9.525, 13.473, -7.62], [-5.711, 8.08, -7.625], [-7.618, 14.818, -7.614], [0.001, 4.046, -7.62], [-3.808, 9.429, -7.62], [-3.808, 4.044, -7.624], [-7.617, 9.427, -7.613], [-5.713, 12.123, -5.726], [-1.904, 6.738, -5.729], [-5.713, 6.735, -5.726], [-9.524, 12.124, -5.725], [1.906, 6.738, -5.729], [-7.618, 10.779, -5.7], [-3.808, 5.389, -5.704], [-3.808, 10.777, -5.702], [0.0, 0.004, -5.699], [0.001, 5.392, -5.701], [-7.62, 9.429, -3.81], [-3.81, 4.041, -3.81], [-3.81, 9.429, -3.81], [-7.62, 14.817, -3.81], [0.0, 4.041, -3.81], [-5.715, 13.47, -3.81], [-1.905, 8.082, -3.81], [-5.715, 8.082, -3.81], [1.905, 2.694, -3.81], [-1.905, 2.694, -3.81], [-5.715, 12.123, -1.905], [-1.905, 6.735, -1.905], [-5.715, 6.735, -1.905], [-9.525, 12.123, -1.905], [1.905, 6.735, -1.905], [-7.62, 10.776, -1.905], [-3.81, 5.388, -1.905], [-3.81, 10.776, -1.905], [0.0, 0.0, -1.905], [0.0, 5.388, -1.905], [-7.62, 9.429, 0.0], [-3.81, 4.041, 0.0], [-3.81, 9.429, 0.0], [-7.62, 14.817, 0.0], [0.0, 4.041, 0.0], [-5.715, 13.47, 0.0], [-1.905, 8.082, 0.0], [-5.715, 8.082, 0.0], [1.905, 2.694, 0.0], [-1.905, 2.694, 0.0], [-5.715, 12.123, 1.905], [-1.905, 6.735, 1.905], [-5.715, 6.735, 1.905], [-9.525, 12.123, 1.905], [1.905, 6.735, 1.905], [-7.62, 10.776, 1.905], [-3.81, 5.388, 1.905], [-3.81, 10.776, 1.905], [0.0, 0.0, 1.905], [0.0, 5.388, 1.905], [-7.62, 9.429, 3.81], [-3.81, 4.041, 3.81], [-3.81, 9.429, 3.81], [-7.62, 14.817, 3.81], [0.0, 4.041, 3.81], [-5.715, 13.47, 3.81], [-1.905, 8.082, 3.81], [-5.715, 8.082, 3.81], [1.905, 2.694, 3.81], [-1.905, 2.694, 3.81], [-5.717, 12.121, 5.727], [-1.908, 6.735, 5.727], [-5.718, 6.734, 5.728], [-9.526, 12.12, 5.723], [1.903, 6.734, 5.726], [-7.621, 10.774, 5.704], [-3.812, 5.388, 5.704], [-3.812, 10.775, 5.705], [-0.002, 0.0, 5.702], [-0.003, 5.39, 5.701], [-0.004, 4.036, 7.613], [-3.815, 4.037, 7.619], [-7.624, 9.42, 7.618], [-7.622, 14.81, 7.614], [-3.815, 9.425, 7.621], [-9.528, 13.465, 7.62], [-1.909, 2.691, 7.624], [-1.91, 8.078, 7.628], [-5.718, 8.074, 7.631], [-5.718, 13.46, 7.629], [-0.008, 5.392, 9.488], [-3.818, 5.387, 9.5], [-7.624, 16.163, 9.491], [-7.623, 10.768, 9.498], [-3.814, 10.771, 9.504], [-9.527, 12.128, 9.546], [-1.914, 6.745, 9.56], [1.9, 6.743, 9.554], [-5.722, 6.744, 9.566], [-5.721, 12.128, 9.562], [-0.008, 4.034, 11.413], [-3.82, 4.031, 11.428], [-7.625, 14.811, 11.421], [-7.629, 9.413, 11.429], [-3.816, 9.417, 11.435], [-9.533, 13.46, 11.482], [-1.914, 2.68, 11.498], [-1.913, 8.06, 11.514], [-5.72, 8.061, 11.522], [-5.726, 13.45, 11.512], [-3.82, 5.729, 12.939], [-0.006, 5.731, 12.918], [-7.64, 11.122, 12.92], [-0.009, 0.353, 12.917], [-3.817, 11.129, 12.929], [-9.538, 12.216, 13.442], [-1.908, 6.8, 13.472], [-5.72, 6.81, 13.485], [1.897, 6.812, 13.457], [-5.734, 12.191, 13.471], [1.997, 4.436, 16.6], [-2.612, 3.423, 16.618], [-3.331, 7.704, 16.824], [-4.098, 12.026, 16.738], [-8.69, 10.93, 16.796], [0.318, 2.026, 17.154], [-4.997, 5.258, 17.29], [-5.739, 9.566, 17.206], [-0.378, 6.324, 17.174], [-6.518, 13.865, 17.266], [-3.048, 7.951, 20.015], [-7.638, 6.873, 19.93], [-8.404, 11.184, 20.002], [2.277, 4.704, 19.848], [-2.315, 3.662, 19.85], [-5.93, 9.383, 20.304], [-6.69, 13.693, 20.368], [0.144, 1.844, 20.245], [-0.569, 6.144, 20.269], [-5.165, 5.082, 20.384], [-4.789, 5.386, 23.858], [-5.531, 9.71, 23.725], [-6.296, 14.009, 23.76], [0.537, 2.184, 23.66], [-0.188, 6.462, 23.718], [-3.899, 12.16, 23.273], [-8.496, 11.084, 23.331], [2.198, 4.607, 23.173], [-2.411, 3.544, 23.193], [-3.146, 7.823, 23.347], [-2.756, 8.162, 26.746], [-3.516, 12.479, 26.686], [-8.112, 11.389, 26.742], [2.564, 4.9, 26.635], [-2.045, 3.842, 26.647], [-5.622, 9.606, 27.055], [-6.39, 13.89, 27.12], [0.433, 2.04, 27.0], [-0.302, 6.329, 27.037], [-1.062, 10.674, 27.176]]}, "structure_relaxed_in_r2scan": {"lattice_angstrom": [[3.81, 5.388, 0.0], [-11.43, 10.776, 0.0], [2.948, 0.788, 46.983]], "species": ["Bi", "Bi", "Bi", "Bi", "Bi", "Bi", "Bi", "Bi", "Bi", "Bi", "S", "S", "S", "S", "S", "Zn", "Zn", "Zn", "Zn", "Zn", "Zn", "Zn", "Zn", "Zn", "Zn", "S", "S", "S", "S", "S", "S", "S", "S", "S", "S", "Zn", "Zn", "Zn", "Zn", "Zn", "Zn", "Zn", "Zn", "Zn", "Zn", "S", "S", "S", "S", "S", "S", "S", "S", "S", "S", "Zn", "Zn", "Zn", "Zn", "Zn", "S", "S", "S", "S", "S", "Zn", "Zn", "Zn", "Zn", "Zn", "S", "S", "S", "S", "S", "Zn", "Zn", "Zn", "Zn", "Zn", "S", "S", "S", "S", "S", "Zn", "Zn", "Zn", "Zn", "Zn", "S", "S", "S", "S", "S", "Zn", "Zn", "Zn", "Zn", "Zn", "S", "S", "S", "S", "S", "Zn", "Zn", "Zn", "Zn", "Zn", "S", "S", "S", "S", "S", "Zn", "Zn", "Zn", "Zn", "Zn", "S", "S", "S", "S", "S", "Zn", "Zn", "Zn", "Zn", "Zn", "Zn", "Zn", "Zn", "Zn", "Zn", "S", "S", "S", "S", "S", "S", "S", "S", "S", "S", "Zn", "Zn", "Zn", "Zn", "Zn", "Zn", "Zn", "Zn", "Zn", "Zn", "S", "S", "S", "S", "S", "Bi", "Bi", "Bi", "Bi", "Bi", "Bi", "Bi", "Bi", "Bi", "Bi", "Bi", "Bi", "Bi", "Bi", "Bi", "Bi", "Bi", "Bi", "Bi", "Bi", "Bi", "Bi", "Bi", "Bi", "Bi", "Bi", "Bi", "Bi", "Bi", "Bi", "Bi", "Bi", "Bi", "Bi", "Bi", "Bi", "Bi", "Bi", "Bi", "Bi"], "cartesian_positions_angstrom": [[-7.075, 11.237, -17.341], [3.596, 4.733, -16.158], [-1.728, 8.058, -17.014], [-0.909, 3.665, -17.301], [-6.322, 7.076, -16.474], [1.051, 6.435, -17.17], [-3.512, 5.383, -16.906], [1.82, 2.117, -16.23], [-5.131, 14.022, -17.278], [-4.329, 9.785, -16.22], [1.814, 6.858, -13.457], [-5.786, 12.203, -13.477], [-1.966, 6.808, -13.445], [-9.598, 12.106, -13.31], [-5.781, 6.734, -13.357], [-0.146, 0.117, -13.295], [-0.055, 5.747, -12.906], [-3.922, 10.99, -13.06], [-7.641, 11.08, -12.91], [-3.839, 5.674, -12.94], [-1.967, 8.064, -11.497], [-1.946, 2.663, -11.494], [-5.799, 13.453, -11.524], [-9.584, 13.455, -11.447], [-5.774, 8.036, -11.45], [-0.054, 4.033, -11.411], [-7.694, 14.814, -11.48], [-3.881, 9.398, -11.417], [-3.86, 4.011, -11.393], [-7.675, 9.385, -11.4], [-1.952, 6.737, -9.54], [1.866, 6.732, -9.542], [-5.767, 12.126, -9.561], [-9.572, 12.114, -9.522], [-5.763, 6.716, -9.512], [-0.043, 5.387, -9.492], [-7.666, 16.145, -9.556], [-3.851, 5.377, -9.488], [-3.868, 10.765, -9.509], [-7.666, 10.766, -9.495], [-1.939, 8.075, -7.629], [-1.93, 2.677, -7.63], [-5.754, 13.459, -7.642], [-9.554, 13.459, -7.622], [-5.75, 8.07, -7.617], [-7.653, 14.812, -7.635], [-0.03, 4.033, -7.608], [-3.847, 9.42, -7.612], [-3.837, 4.025, -7.603], [-7.654, 9.416, -7.608], [-5.734, 12.124, -5.722], [-1.922, 6.734, -5.717], [-5.732, 6.729, -5.71], [-9.543, 12.119, -5.712], [1.891, 6.73, -5.715], [-7.638, 10.776, -5.713], [-3.825, 5.387, -5.711], [-3.831, 10.776, -5.714], [-0.016, -0.009, -5.725], [-0.016, 5.389, -5.712], [-7.62, 9.429, -3.81], [-3.81, 4.041, -3.81], [-3.81, 9.429, -3.81], [-7.62, 14.817, -3.81], [0.0, 4.041, -3.81], [-5.715, 13.47, -3.81], [-1.905, 8.082, -3.81], [-5.715, 8.082, -3.81], [1.905, 2.694, -3.81], [-1.905, 2.694, -3.81], [-5.715, 12.123, -1.905], [-1.905, 6.735, -1.905], [-5.715, 6.735, -1.905], [-9.525, 12.123, -1.905], [1.905, 6.735, -1.905], [-7.62, 10.776, -1.905], [-3.81, 5.388, -1.905], [-3.81, 10.776, -1.905], [0.0, 0.0, -1.905], [0.0, 5.388, -1.905], [-7.62, 9.429, 0.0], [-3.81, 4.041, 0.0], [-3.81, 9.429, 0.0], [-7.62, 14.817, 0.0], [0.0, 4.041, 0.0], [-5.715, 13.47, 0.0], [-1.905, 8.082, 0.0], [-5.715, 8.082, 0.0], [1.905, 2.694, 0.0], [-1.905, 2.694, 0.0], [-5.715, 12.123, 1.905], [-1.905, 6.735, 1.905], [-5.715, 6.735, 1.905], [-9.525, 12.123, 1.905], [1.905, 6.735, 1.905], [-7.62, 10.776, 1.905], [-3.81, 5.388, 1.905], [-3.81, 10.776, 1.905], [0.0, 0.0, 1.905], [0.0, 5.388, 1.905], [-7.62, 9.429, 3.81], [-3.81, 4.041, 3.81], [-3.81, 9.429, 3.81], [-7.62, 14.817, 3.81], [0.0, 4.041, 3.81], [-5.715, 13.47, 3.81], [-1.905, 8.082, 3.81], [-5.715, 8.082, 3.81], [1.905, 2.694, 3.81], [-1.905, 2.694, 3.81], [-5.722, 12.124, 5.719], [-1.911, 6.735, 5.722], [-5.722, 6.733, 5.715], [-9.533, 12.125, 5.722], [1.899, 6.735, 5.72], [-7.628, 10.78, 5.705], [-3.816, 5.388, 5.707], [-3.818, 10.776, 5.707], [-0.007, -0.0, 5.71], [-0.006, 5.388, 5.71], [-0.013, 4.039, 7.618], [-3.822, 4.033, 7.609], [-7.634, 9.426, 7.607], [-7.634, 14.814, 7.617], [-3.824, 9.421, 7.608], [-9.539, 13.464, 7.632], [-1.916, 2.687, 7.628], [-1.918, 8.073, 7.633], [-5.73, 8.076, 7.619], [-5.73, 13.466, 7.626], [-0.015, 5.389, 9.506], [-3.826, 5.386, 9.49], [-7.64, 16.163, 9.506], [-7.64, 10.781, 9.488], [-3.833, 10.775, 9.489], [-9.547, 12.131, 9.548], [-1.922, 6.742, 9.555], [1.889, 6.744, 9.544], [-5.734, 6.733, 9.526], [-5.734, 12.133, 9.542], [-0.02, 4.042, 11.435], [-3.83, 4.023, 11.406], [-7.656, 14.81, 11.428], [-7.638, 9.411, 11.399], [-3.838, 9.41, 11.404], [-9.554, 13.447, 11.51], [-1.92, 2.682, 11.493], [-1.931, 8.065, 11.514], [-5.737, 8.057, 11.472], [-5.748, 13.468, 11.491], [-3.806, 5.717, 12.92], [-0.035, 5.744, 12.956], [-7.632, 11.108, 12.908], [-0.047, 0.292, 13.01], [-3.861, 11.085, 12.942], [-9.545, 12.164, 13.436], [-1.938, 6.832, 13.481], [-5.733, 6.776, 13.397], [1.874, 6.836, 13.447], [-5.748, 12.218, 13.438], [2.799, 4.798, 16.514], [-2.0, 3.767, 16.814], [-2.708, 8.062, 17.399], [-3.445, 12.43, 16.41], [-7.983, 11.295, 17.461], [0.887, 2.166, 16.67], [-4.592, 5.45, 17.485], [-5.215, 9.759, 16.42], [0.05, 6.488, 16.915], [-5.993, 14.054, 17.531], [-2.702, 8.164, 20.603], [-7.237, 7.074, 19.58], [-7.904, 11.36, 20.667], [2.753, 4.846, 19.744], [-1.926, 3.799, 19.982], [-5.368, 9.712, 19.565], [-6.087, 14.021, 20.729], [0.782, 2.127, 19.794], [-0.048, 6.465, 20.009], [-4.694, 5.444, 20.613], [-4.962, 5.289, 24.11], [-5.662, 9.537, 23.059], [-6.344, 13.885, 24.103], [0.466, 1.994, 23.198], [-0.307, 6.304, 23.498], [-3.871, 12.144, 23.007], [-8.422, 11.117, 24.145], [2.337, 4.597, 23.102], [-2.358, 3.578, 23.405], [-3.11, 7.905, 23.992], [-3.308, 7.882, 27.383], [-4.076, 12.094, 26.458], [-8.543, 11.039, 27.524], [2.123, 4.5, 26.574], [-2.537, 3.484, 26.84], [-6.062, 9.363, 26.445], [-6.722, 13.687, 27.566], [0.152, 1.758, 26.618], [-0.677, 6.156, 26.873], [-1.446, 10.549, 27.472]]}}], "notes_on_the_results": {"notes": ["the relaxation of cell 2 stopped before it had settled, so those values aren't a fully relaxed interface's", "the calculated gap is 0.2 to 0.4 eV narrower than the measured one"]}, "run_times": ["structure search with the learned potential PET-MAD, 2 runs (141 to 200 atoms): 760 to 973 s each on 16 vCPUs (AMD EPYC).", "r²SCAN relaxation in our DFT code (141 atoms): 315 s on 16 vCPUs (Intel Xeon).", "r²SCAN single point in our DFT code (141 atoms): 573 s on 60 vCPUs (Intel Xeon).", "r²SCAN relaxation in our DFT code (200 atoms): 639 s on 60 vCPUs (AMD EPYC).", "r²SCAN single point in our DFT code (200 atoms): 103 s on 60 vCPUs (Intel Xeon)."]}